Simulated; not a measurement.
{"formula": "Rb", "space_group": "Im-3m", "property": "relaxed structure and ground state", "method": {"name": "r²SCAN+D3", "program": "dft", "in_general": "The crystal is relaxed with density functional theory in a plane-wave PAW code, using r²SCAN+D3, with spin. That is r²SCAN, a meta-GGA functional, with the D3(BJ) correction for dispersion forces. DFT starts from a learned potential's guess (PET-MAD or PET-OMat) where that lies near the starting structure, and from the starting structure too where the guess goes far. A few collinear magnetic orders are tried wherever a moment survives, and the relaxation keeps the starting symmetry unless such an order lowers it. All this is at 0 K, for perfectly ordered crystals, without zero-point energy, spin–orbit coupling or a Hubbard U. D3 adds an attraction between pairs of atoms, whose strength goes by their elements and their numbers of neighbours. It is used with Becke–Johnson damping and without its three-body term. D4 has one, but its pair terms differ too, since they depend on charges and have other fitted numbers. In the binding between layers, chains or molecules, that difference outweighed the triples in about half of 38 crystals that we compared. For some elements the pairs' strength can change abruptly with the number of neighbours, which put steps of up to 75 meV per atom in the energies of their measured crystals as we scaled the cells. Such steps turned up with Cr, Mn, Fe, Co, Ni, Ge, Mo, Tc, Ru, Pd, In, Sn, W, Re, Tl and Pb, though seldom with some of them."}, "structure": {"cell": {"a": 5.689}, "sites": [["Rb", "2a", 0, 0, 0]], "relaxed_in": "r²SCAN+D3", "starting_structure": "a measured one from the Crystallography Open Database", "before_relaxation": {"space_group": "Im-3m", "cell": {"a": 5.609}, "sites": [["Rb", "2a", 0, 0, 0]]}}, "values": {"volume_Å3_per_atom": 92.08, "density_g_per_cm3": 1.54, "formation_energy_eV_per_atom": 0.0, "band_gap_eV": 0.0, "magnetic_order": "none"}, "measured": ["Measured at 77 K: a = 5.609 Å (Kelly and Pearson, Canadian Journal of Physics, 1955; COD 9012877). The relaxed volume is 4.3% larger."], "notes_on_the_results": {"notes": ["Relaxed Rb: space group Im-3m, 1 atom in the primitive cell, 92.08 Å³ per atom, 1.54 g/cm³", "Neighbours: Rb has 8 Rb at 4.93 Å [cube].", "Formation energy: 0.000 eV per atom, from bcc Rb (space group Im-3m).", "Magnetism: no moments survive from a start with parallel spins. The first, coarse run had moments, which died in the relaxation.", "Band gap (r²SCAN+D3): none, so it is a metal. The density of states at the Fermi level, averaged over about 0.1 eV, is 0.83 per eV per atom."]}, "run_times": {"this_calculation": ["r²SCAN+D3 single point (1 atom, 5×5×5 k-mesh, spin-polarised): 2 s on 4 vCPUs (AMD EPYC).", "r²SCAN+D3 relaxation, 3 runs (1 atom, 4 steps): from 6 s (14×14×14 k-mesh) to 17 s (10×10×10 k-mesh, spin-polarised) on 4 vCPUs (AMD EPYC), summing to 35 s.", "r²SCAN+D3 single point with band energies (1 atom, 8×8×8 k-mesh, bands at 96 k-points): 2 s on 4 vCPUs (AMD EPYC).", "s-dftd3, D3 dispersion energies at several volumes (1 atom): 1 s on 4 vCPUs (AMD EPYC).", "Together these used 2.7 vCPU-minutes."]}}